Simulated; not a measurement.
{"formula": "EuSeO4", "space_group": "Cmcm", "property": "electric field gradients and quadrupole couplings", "method": {"name": "r²SCAN", "program": "dft", "known_error": "In our tests on 74 crystals, none a known magnet or with a U, 83 quadrupole couplings lay typically 10% from the measured ones, but small ones can be far off, and in four salts with nearly degenerate d orbitals Fe's Mössbauer splittings were mostly 1.6 to 3 times too large."}, "notes": ["The gradients are for atoms at rest. Vzz is the tensor's principal value of largest size. A coupling is the size of eQVzz/h, for the isotope's tabulated quadrupole moment Q (Stone, IAEA, INDC(NDS)-0833, 2021). A site's number counts its element's sites in the structure's order.", "Spin–orbit coupling is left out, which can move the gradients at and beside Eu. In our tests it moved some heavy elements' by next to nothing, and Bi's in Bi₂Se₃ by over half.", "We haven't compared a gradient at Eu with measurement, so the known error doesn't cover it.", "The gradients are those of the magnetic state, whose order, uneven filling of the orbitals or slight distortion can give a site a gradient or an asymmetry that the structure's symmetry forbids. Where it makes a site's atoms differ, the largest is given. An NQR line leaves out the hyperfine field of that order, which would split it.", "The remaining notes are on the crystal's structure and ground state.", "r²SCAN can make the volume of a compound of divalent Eu 5% too small.", "r²SCAN can choose the wrong magnetic order in a metal."], "caution": "Some of these results are doubtful; see the notes after them.", "structure": {"cell": {"a": 5.695, "b": 8.231, "c": 8.318}, "sites": [["Eu", "4a", 0, 0, 0], ["Se", "4c", 0, 0.3943, 0.25], ["O", "8f", 0, 0.2917, 0.0799], ["O", "8g", 0.2429, 0.5065, 0.25]], "relaxed_in": "r²SCAN", "starting_structure": "a calculated one from the Materials Project"}, "values": {"sites": {"Eu": {"Vzz_1e21_V_per_m2": -20.5, "asymmetry": 0.04, "isotope": "151Eu", "quadrupole_coupling_size_MHz": 449, "highest_NQR_line_MHz": 135}, "Se": {"Vzz_1e21_V_per_m2": -1.52, "asymmetry": 0.28}, "O1": {"Vzz_1e21_V_per_m2": 17.2, "asymmetry": 0.1, "Vzz_axis": "towards a neighbouring Se", "isotope": "17O", "quadrupole_coupling_size_MHz": 10.6, "highest_NQR_line_MHz": 3.18}, "O2": {"Vzz_1e21_V_per_m2": 16.4, "asymmetry": 0.02, "Vzz_axis": "towards a neighbouring Se", "isotope": "17O", "quadrupole_coupling_size_MHz": 10.1, "highest_NQR_line_MHz": 3.04}}}, "ground_state": {"method": "r²SCAN", "program": "dft", "energy_above_hull_meV_per_atom": 119, "magnetic_order": "ferromagnetic", "kind_of_order_is_decided_in_this_method": false}, "notes_on_the_results": {"notes": ["By Löwdin's projections, O1's p orbital along the axis of Vzz holds 1.36 electrons, and the two across it 1.79 each on average; O2's p orbital along the axis of Vzz holds 1.37 electrons, and the two across it 1.79 each on average. These counts move charge from anions to cations, so they compare only between sites with like neighbours, and to about 0.03 electron. In our tests such counts followed large changes of a gradient, but not always those of about 10%.", "At Eu and Se, a coarser mesh of k-points may change the gradient by up to a quarter, or by 0.04 × 10²¹ V/m² where it is small.", "The remaining notes are on the crystal's structure and ground state.", "Another structure of this formula, one built by analogy with a form of CaSeO₄, in space group I4_1/a, lies 63 meV per atom below the crystal.", "Going by its formulas, the lowest mixture of competing phases holds more trivalent Eu than the crystal does. r²SCAN binds that ion too weakly, and so puts the crystal too low against that mixture.", "The magnetic order is undecided, since the lowest states are too close to rank with confidence.", "r²SCAN puts europium's filled 4f states too high, which often closes a gap, and then makes its magnetic order unreliable. In that functional the crystal's electrons nearly fill whole bands, so the real one may well be a semiconductor."]}, "run_times": {"this_property": ["r²SCAN single point with electric field gradients, 2 runs (12 atoms, spin-polarised): 27 s (968 k-points) and 44 s (500 k-points) on 16 vCPUs.", "r²SCAN single point (12 atoms, 480 k-points, spin-polarised): 19 s on 16 vCPUs (AMD EPYC).", "Together these used 24 vCPU-minutes."]}}